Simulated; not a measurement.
{"formula": "C4H9NO2", "space_group": "C2/c", "property": "orbital make-up of the electronic states", "method": {"name": "r²SCAN+rVV10, with Löwdin's projections of the states", "program": "our DFT code", "known_error": "In our tests on 61 crystals, our DFT code and VASP agreed within 0.05 eV on a centre and 1 point on a share nine times in ten, but another choice of orbitals often changes a share by 10 to 60% of itself, and typically moves a centre by 0.1 eV, or by 0.3 for an early metal's d and 0.7 for a metal's p."}, "notes": ["Our DFT code projects the states on free atoms' orbitals, made orthogonal by Löwdin's method, and our own script averages over energy, so counts and shares are approximate.", "A shell's centre is the mean energy of the middle 80% of its filled states, over all its element's atoms, and its marks are the means around their 10% and 90% points. Its count includes its share of the bonds, so a formally empty shell has one too.", "What a shell has below the lowest energy that is counted, as in the 2s bands of N, O and F, is left out, so its count can be short.", "Energies are from the valence-band top, and states are counted down to −12 eV. A shell may have gaps between its marks, so its centre is a mean and needn't be a level. Weight in a distant band can pull a mark far out, and the centre too.", "The shares of the highest filled and the lowest empty state are means over any states that are degenerate with them. Those within 0.3 eV can differ, since a flatter band nearby can outweigh that state.", "The rest of the states lies in shells that aren't named, such as most elements' outer s, or in no orbital, as between the atoms.", "The remaining notes are on the crystal's structure and ground state.", "In a crystal of molecules, the gap in r²SCAN+rVV10 was typically 35 to 45% narrower than by G₀W₀ in our tests."], "structure": {"cell": {"a": 10.237, "b": 8.937, "c": 11.264, "beta": 93.02}, "sites": [["C", "8f", 0.1404, 0.172, 0.3825], ["C", "8f", 0.144, 0.4645, 0.6306], ["C", "8f", 0.1817, 0.0211, 0.2019], ["C", "8f", 0.2095, 0.0336, 0.3373], ["H", "8f", 0.0361, 0.1699, 0.3562], ["H", "8f", 0.0516, 0.1024, 0.8759], ["H", "8f", 0.1001, 0.3666, 0.67], ["H", "8f", 0.0969, 0.4346, 0.1629], ["H", "8f", 0.1268, 0.4591, 0.5341], ["H", "8f", 0.1504, 0.1761, 0.4793], ["H", "8f", 0.1727, 0.0993, 0.986], ["H", "8f", 0.1844, 0.2715, 0.3461], ["H", "8f", 0.1906, 0.199, 0.8616], ["O", "8f", 0.1153, 0.0878, 0.6637], ["O", "8f", 0.2261, 0.1239, 0.1387], ["N", "8f", 0.1519, 0.101, 0.8942]], "relaxed_in": "r²SCAN+rVV10", "starting_structure": "a measured one from the Crystallography Open Database"}, "values": {"filled_shells": {"C 2p": {"electrons_per_atom": 2.7, "centre_eV": -4.47, "lower_mark_eV": -8.1, "upper_mark_eV": -2.4}, "H 1s": {"electrons_per_atom": 0.6, "centre_eV": -5.1, "lower_mark_eV": -8.8, "upper_mark_eV": -3.0}, "O 2p": {"electrons_per_atom": 4.7, "centre_eV": -2.58, "lower_mark_eV": -6.7, "upper_mark_eV": -0.3}, "N 2p": {"electrons_per_atom": 3.9, "centre_eV": -6.86, "lower_mark_eV": -8.6, "upper_mark_eV": -3.3}}, "shares_within_0.3_eV_of_the_valence_band_top_percent": {"O 2p": 76, "C 2p": 15, "H 1s": 3, "N 2p": 2, "the rest": 3}, "shares_within_0.3_eV_of_the_conduction_band_bottom_percent": {"C 2p": 50, "O 2p": 31, "H 1s": 6, "N 2p": 1, "the rest": 13}, "shares_of_the_highest_filled_state_percent": {"O 2p": 77, "C 2p": 17, "H 1s": 3, "N 2p": 1, "the rest": 3}, "shares_of_the_lowest_empty_state_percent": {"C 2p": 48, "O 2p": 29, "H 1s": 6, "N 2p": 1, "the rest": 15}}, "ground_state": {"method": "r²SCAN+rVV10", "program": "our DFT code", "energy_above_hull_meV_per_atom": 68, "magnetic_order": "none"}, "run_times": {"this_property": ["Our DFT code, r²SCAN+rVV10 single point with density of states (64 atoms, 48 k-points, 405-point k-mesh for the density of states): 1.9 min on 16 vCPUs (Intel Xeon)."]}}